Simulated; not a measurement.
{"formula": "Y5RhTe4", "space_group": "I4/mmm", "property": "plasma frequency and Fermi velocity", "method": {"name": "r²SCAN+rVV10", "program": "The DFT code and BoltzTraP2 26.3.1", "known_error": "In our tests on 28 metals, its plasma frequencies missed the measured ones by 13% in the median and were mostly too high, most of all in the magnets Fe and FeSn, at 1.7 and 2.6 times the measured."}, "notes": ["BoltzTraP2 interpolated the bands from 513 irreducible k-points. The sums over the Fermi surface are at 300 K, without spin–orbit coupling. The plasma frequency is Drude's, unscreened. All electrons are taken to have one mean free path λ, which isn't calculated. Correlations that make electrons heavier are left out."], "values": {"plasma_frequency_eV": 3.18, "rms_fermi_velocity_1e5_m_per_s": 4.88, "resistivity_times_mean_free_path_1e-16_ohm_m2": 25.5, "lowest_plasma_frequency_eV": 0.91, "highest_plasma_frequency_eV": 3.84, "resistivity_times_mean_free_path_along_best_axis_1e-16_ohm_m2": 17.6, "resistivity_times_mean_free_path_along_worst_axis_1e-16_ohm_m2": 238}, "structure": {"cell": {"a": 4.255, "c": 30.83}, "sites": [["Y", "2a", 0, 0, 0], ["Y", "4e", 0, 0, 0.2096], ["Y", "4e", 0, 0, 0.4178], ["Rh", "2b", 0, 0, 0.5], ["Te", "4e", 0, 0, 0.104], ["Te", "4e", 0, 0, 0.3095]], "relaxed_in": "r²SCAN+rVV10", "starting_structure": "a calculated one from the Alexandria database"}, "ground_state": {"method": "r²SCAN+rVV10", "program": "dft", "energy_above_hull_meV_per_atom": 67, "magnetic_order": "none"}, "notes_on_the_results": {"notes": ["The plasma frequency is 3.84 eV in the ab plane and 0.91 along c, with a root mean square of 3.18. On their own k-mesh, these sums have 0.45 states per eV and atom at the Fermi level.", "The resistivity times λ is 17.6 × 10⁻¹⁶ Ω m² in the ab plane and 238 along c, with a harmonic mean of 25.5."]}, "run_times": {"this_property": ["r²SCAN+rVV10 single point with band energies, 7 runs (10 atoms, 243 k-points): from 7 s (bands at 35 k-points) to 23 s (bands at 320 k-points) on 16 vCPUs (AMD EPYC), summing to 1.9 min.", "BoltzTraP2, band interpolation and Boltzmann transport, 4 runs (10 atoms, 5 bands): from 3 s (106 irreducible k-points) to 8 s (513 irreducible k-points) on 4 vCPUs (AMD EPYC), summing to 22 s.", "Together these used 32 vCPU-minutes."]}}